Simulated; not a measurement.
{"formula": "Ag2HfF6", "space_group": "P-62m", "property": "point defect", "of": {"defect": "Nb on Hf's site"}, "method": {"name": "r²SCAN supercell at one k-point, searched from several starting structures in PBEsol, relaxed in VASP, given its energies by single points in our DFT code, corrected for its size, and set against HSE06's band edges", "program": "VASP 6.6.1 for the supercells' structures, with our DFT code for their energies, our DFT code for the band edges and the permittivity, and pydefect 0.10.1 for the correction", "known_error": "Twenty donors' levels were 0.15 eV from measured ones on average, but the seven deeper than 0.1 eV were 0.4 off and the worst 1.4; formation energies were 0.5 eV off for Schottky and Frenkel pairs, nearly all in halides, and a like calculation of neutral oxygen vacancies was 0.8 eV off. All those tests but the oxygen vacancies' had VASP's energies for the supercells, and not our DFT code's. The cells weren't relaxed again in our DFT code, which would usually change the energies only slightly. A capture's relaxation and emission peak are more sensitive to that."}, "notes": ["Charges from +1 to −1 were calculated, in a supercell of 81 atoms whose images lie 10.2 Å apart. There, at one mean-value k-point, away from Γ, VASP relaxed twelve defect structures with PBEsol, and then, with r²SCAN, the best at each charge that the defect held. A relaxation stops, often at its first step in the second functional, once it is predicted to gain under 4 meV more in the first or 8 meV in the second, and that gain is counted. One that runs out of steps may have up to 50 meV left. The size correction (after Kumagai and Oba) uses a static permittivity of 7.4 to 13.4 by axis.", "Each charge's spin was chosen at a k-point that splits degenerate levels, and in PBEsol unless another came close there, so a higher one may be the true one. Only the nearest neighbours are listed, so longer bonds may be left out. HSE06 often makes so wide a gap too narrow, by a few tenths of an eV or, in the widest, by over 2 eV, so levels may lie further from one edge or both than is given, and one just inside the true gap may be missed. The edges' error also passes into the formation energies of charged states, and of those with a shallow or localised carrier.", "The remaining notes are on the crystal's structure and ground state.", "r²SCAN puts Cu's and Ag's filled d levels too high, so such a compound's gap is typically 1 to 2 eV too narrow, and can close.", "With spin–orbit coupling a gap in r²SCAN is usually too narrow, so it needn't be nearer the real one than the gap without."], "caution": "Some of these results are doubtful; see the notes after them.", "values": {"host_band_gap_eV": 4.57, "stable_charges": [1, 0], "further_charges_may_be_stable": true, "transition_levels": [{"charges": "+1/0", "above_valence_band_eV": 3.47, "below_conduction_band_eV": 1.1}], "formation_energy_with_fermi_level_at_valence_band_top_eV": {"+1": -1.04, "0": 2.43, "-1": 7.57}, "formation_energy_with_fermi_level_in_mid_gap_eV": 1.25, "growth_for_these_energies": {"favours_the_defect": "most", "chemical_potentials_from_elements_at_0_K_eV": {"Nb": -10.51, "Hf": -12.57}, "in_equilibrium_with": ["the phases into which the crystal would decompose, in its place", "solid AgF from our own calculations", "solid Ag₇Hf₆F₃₁ (structure by analogy)", "solid Ag₅F₄ from our own calculations", "solid AgNbF₆ from the Materials Project"]}, "unpaired_electrons": {"+1": 0, "0": 1}, "capture_of_a_carrier": {"charge_before": 0, "captures": "hole", "zero_phonon_line_eV": 3.47, "relaxation_energy_eV": 1.76, "mean_phonon_energy_meV": 33, "huang_rhys_factor": 53.1, "classical_barrier_to_nonradiative_capture_eV": 0.41, "emission_peak_if_radiative_eV": 1.71, "emission_width_at_300_K_eV": 0.76}}, "structure": {"cell": {"a": 6.143, "c": 3.411}, "sites": [["Ag", "2c", "1/3", "2/3", 0], ["Hf", "1b", 0, 0, 0.5], ["F", "3f", 0.2279, 0, 0], ["F", "3g", 0.664, 0, 0.5]], "relaxed_in": "r²SCAN", "starting_structure": "a calculated one, made by putting other elements into a structure from the Materials Project or the Crystallography Open Database and relaxing it with the learned potential PET-OMat"}, "ground_state": {"method": "r²SCAN", "program": "our DFT code", "energy_above_hull_meV_per_atom": 15, "magnetic_order": "none"}, "notes_on_the_results": {"notes": ["Aligned by the mean electrostatic potential, HSE06's valence-band top lies 1.08 eV below r²SCAN's, and its conduction-band bottom 0.55 eV above r²SCAN's, whose gap is 2.93 eV with the supercell's settings. These values leave out spin–orbit coupling, which narrows the ground state's gap by 0.21 eV. Unless it is said below, a deep level stays put while those edges move, so its depth changes by that edge's shift.", "The formation energies and levels are from single points in our DFT code with r²SCAN, at the same k-point, on the structures that VASP relaxed: the perfect cell's and the defect's at charges of +1, 0 and −1. The elements' energies are our DFT code's too, as the chemical potentials are. The structures, the spins, the orbitals that decide which states count and the relaxation that follows a capture are VASP's. So are r²SCAN's own gap and band edges above, and the energy by which the perfect crystal traps a carrier, which therefore compares only roughly with the energies here.", "At a charge of +1, it has 9 F at 1.99 to 2.15 Å, where Hf had 9 F at 2.06 to 2.21 Å. At a charge of 0, with one unpaired electron and 97% of the atoms' spin on one Nb, it has 8 F at 2.02 to 2.16 Å, where Hf had 9 F at 2.06 to 2.21 Å (of which 1 F is now 3.04 Å away), and lies 0.4 Å off the site.", "At a charge of −1 it or the atoms near it can rearrange, but the best such structure that was found misses being stable by 0.57 eV where it comes nearest: it has 8 F at 2.04 to 2.21 Å, where Hf had 9 F at 2.06 to 2.21 Å (of which 1 F is now 3.18 Å away), and lies 0.4 Å off the site, and one F atom has moved 0.7 Å away from the defect's site.", "These energies put the crystal 7 meV per atom above its competing phases of other formulas, which is within the functional's error, so it is taken as level with them, which narrows the chemical potentials' range or fixes them.", "At a charge of 0 the defect can capture a hole from the valence-band top, which frees 3.47 eV. The atoms then move, by 7.2 amu^½ Å in mass-weighted distance, and give 1.76 eV to phonons, so the emission peaks at 1.71 eV. Of that relaxation, 0.42 eV is the correction for the cell's size, mostly for the ions' polarisation beyond it. The motion and its forces are only those within the cell. By the forces that set off that motion, the phonons' mean energy is 33 meV, and so the Huang–Rhys factor is 53. That makes the band 0.57 eV wide at half its height in the cold, and 0.76 eV at 300 K. The two states' parabolas cross 0.41 eV up, which is the classical barrier to capture without light. Any error in HSE06's gap passes into these energies. Stiff modes rule the phonons' mean energy, so the Huang–Rhys factor is a lower bound. This isn't the light of a transition within Nb's own d or f shells, which wasn't calculated. The hole is taken from its band's edge, though by this method it first traps itself in this crystal, by 1.34 eV, which would lower the zero-phonon line by as much. In our tests in GaN, this method's emission peaks were 0.15 to 0.9 eV too low.", "Where Nb has a partly filled d or f shell, its levels are less sure, since r²SCAN misplaces such a shell. At a charge of −1 a state with two unpaired electrons lay lowest in PBEsol, but had some of its charge in a band. So the one that was kept, with no unpaired electrons, may be an excited state, and that charge more stable than it seems.", "F₂ is taken as no richer than at 1000 K and 1 bar, and all else is at 0 K. With the Fermi level less than 1.04 eV above the valence-band top its energy is below zero, so it would form until it had pushed the Fermi level back.", "The remaining notes are on the crystal's structure and ground state.", "The crystal lies 15 meV per atom above another structure of this formula, one built by analogy with a form of K₂HfF₆, in space group C2/c."]}, "run_times": {"this_property": ["Our DFT code, r²SCAN single point (9 atoms, 112 k-points): 7 s on 4 vCPUs (Intel Xeon 6975P-C).", "Our DFT code, HSE06 single point with band energies (9 atoms, 54 k-points, bands at 1 k-point): 14 s on 16 vCPUs (AMD EPYC).", "Our DFT code, r²SCAN single point with band energies (9 atoms, 225 k-points, bands at 4 k-points): 7 s on 4 vCPUs (Intel Xeon 6975P-C).", "Our DFT code, r²SCAN DFPT Γ-point phonons, permittivity and Born charges with their ground state (9 atoms, 112 k-points, further k-points of its own for the field's response): 44 s on 4 vCPUs (AMD EPYC).", "pydefect, finite-size charge corrections, 14 runs: 2 to 3 s each on 4 vCPUs (AMD EPYC), summing to 38 s.", "Our DFT code, r²SCAN single point, 4 runs (81 atoms, 1 k-point): from 28 s (charged cell) to 63 s (spin-polarised) on 4 vCPUs (Intel Xeon), summing to 2.6 min.", "Its runs, timed or not, include those on the perfect crystal, and any on an element, but not those behind its hull of competing phases."]}}